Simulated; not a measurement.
{"formula": "Pd8Zn2Se", "space_group": "P4/mmm", "property": "relaxed structure and formation energy", "method": {"name": "r²SCAN", "program": "dft", "known_error": "On alloys and other crystals with few anions or none in our tests, it missed measured formation enthalpies by 0.05 eV per atom and volumes by 1.5% on average. Its competing phases and elements may have used any of our builds. Put on one zero, their energies agreed within 0.13 meV per atom in nine of ten, but about one magnetic run in fifty ended in another state."}, "notes": ["A learned potential took the relaxation's first steps, and DFT finished it. No distortion of lower symmetry was looked for, except any that an order of spins or orbitals brings, so the crystal may be unstable against one.", "The hull is built from a list of measured and predicted phases of these elements, in the same method. Most of those were relaxed by a learned potential and then loosely by DFT, which in a few left the potential's cell as it was.", "In our tests the cohesive energies of 22 transition metals missed by 0.4 eV per atom on average, and a compound carries its elements' errors in proportion.", "The states at the Fermi level are averaged over about 0.1 eV.", "A label such as Pd1 counts that element's sites, in the structure's order.", "Our list of phases has no other structure of this formula, so none was compared."], "values": {"formation_energy_eV_per_atom": -0.326, "energy_above_hull_meV_per_atom": 24, "cohesive_energy_eV_per_atom": 3.8, "band_gap_eV": 0.0, "states_at_fermi_level_per_eV_per_atom": 0.61, "unenhanced_sommerfeld_coefficient_mJ_per_K2_per_mol_of_atoms": 1.44, "density_g_per_cm3": 10.5, "volume_Å3_per_atom": 15.25, "magnetic_order": "none", "dimensions_of_bonding": 3, "is_polar": false, "nearest_neighbours_Å": {"Pd–Se": 2.55, "Pd–Zn": 2.73, "Pd–Pd": 2.74}, "neighbours": {"Pd1": "4 Zn at 2.73 Å and 8 Pd at 2.76 Å [cuboctahedron]", "Pd2": "8 Pd (4 at 2.74 and 4 at 2.76 Å) and 4 Zn at 2.76 Å [cuboctahedron]", "Pd3": "2 Se at 2.55 Å, 7 Pd (2 at 2.74, 4 at 2.76 and 1 at 3.27 Å) and 2 Zn at 2.76 Å", "Zn": "12 Pd (4 at 2.73 and 8 at 2.76 Å) [cuboctahedron]", "Se": "8 Pd at 2.55 Å [SePd₈ cube]"}, "shortest_distances_of_other_pairs_Å": {"Zn–Zn": 3.82}, "lowest_mixture_of_other_formulas": [{"formula": "Pd5ZnSe", "space_group": "P4/mmm", "share_of_atoms": 0.636, "formation_energy_eV_per_atom": -0.343, "structure_is_from": "the Materials Project"}, {"formula": "Pd2Zn", "space_group": "Pnma", "share_of_atoms": 0.227, "formation_energy_eV_per_atom": -0.48, "structure_is_from": "the Materials Project"}, {"formula": "Pd8Zn", "space_group": "I4/mmm", "share_of_atoms": 0.136, "formation_energy_eV_per_atom": -0.166, "structure_is_from": "OQMD"}], "energy_above_that_mixture_meV_per_atom": 24}, "structure": {"cell": {"a": 3.905, "c": 11.001}, "sites": [["Pd", "2e", 0, 0.5, 0.5], ["Pd", "2g", 0, 0, 0.3231], ["Pd", "4i", 0, 0.5, 0.1487], ["Zn", "2h", 0.5, 0.5, 0.3265], ["Se", "1a", 0, 0, 0]], "relaxed_in": "r²SCAN", "before_relaxation": {"source": "a calculated one from the Open Quantum Materials Database", "space_group": "P4/mmm", "cell": {"a": 3.962, "c": 11.047}, "sites": [["Pd", "2e", 0, 0.5, 0.5], ["Pd", "2g", 0, 0, 0.3231], ["Pd", "4i", 0, 0.5, 0.1473], ["Zn", "2h", 0.5, 0.5, 0.3255], ["Se", "1a", 0, 0, 0]]}}, "notes_on_the_results": {"notes": ["The formation energy is relative to fcc Pd (ferromagnetic in r²SCAN, unlike the real metal; the moments lower that metal by about 10 meV per Pd atom), hcp Zn and trigonal Se.", "The relaxed crystal is itself among the listed phases, one from OQMD.", "No lower state came from starting with parallel or opposed spins."]}, "run_times": {"relaxation_and_ground_state": ["The learned potential PET-MAD, first guess at the structure, which DFT may not use (11 atoms): 9 s on 4 vCPUs (AMD EPYC).", "r²SCAN single point, 10 runs (11 atoms): from 10 s (196 k-points, light settings) to 36 s (196 k-points, spin-polarised, light settings) on 4 vCPUs (AMD EPYC), summing to 3.2 min.", "r²SCAN single point, 2 runs (22 atoms, spin-polarised, light settings): 13 s (98 k-points) and 21 s (100 k-points) on 16 vCPUs (AMD EPYC).", "r²SCAN relaxation (11 atoms, 256 k-points, 6 steps): 12 s on 16 vCPUs (AMD EPYC).", "r²SCAN single point with band energies (11 atoms, 256 k-points, bands at 126 k-points): 13 s on 16 vCPUs (AMD EPYC).", "Together these used 29 vCPU-minutes."]}}